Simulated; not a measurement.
{"formula": "Nb2C", "space_group": "Pnma", "property": "shifts of the vibrations at Γ with pressure", "method": {"name": "harmonic modes at Γ, from force constants by perturbation theory in r²SCAN, in cells with 2% less and more volume, with the shape and atoms relaxed", "program": "The DFT code, with our own scripts for the modes and their slopes", "known_error": "In our only test on a metal, Sb, the slope was nearly twice the measured one, while in 14 insulators without moments, half of 62 measured slopes, all under 10 cm⁻¹ per GPa, were met within 0.4."}, "notes": ["A Grüneisen parameter is −d ln ν/d ln V, and a slope is that times the frequency over the bulk modulus, both at zero pressure and 0 K.", "In our tests, two codes' Grüneisen parameters differed by up to 0.15 for lines above 170 cm⁻¹, and mostly by up to 0.4 for those from 90 to 150, and none under 90 was compared. For a line near 90 cm⁻¹ that pressure softens fast, they were −5.9 and −4.4.", "The k-points can move a metal's low modes far: in our tests a denser mesh raised one by half in one metal, and made a large imaginary one real in another."], "caution": "Some of these results are doubtful; see the notes after them.", "values": {"highest_mode_slope_cm-1_per_GPa": 3.3, "highest_mode_gruneisen_parameter": 1.19, "least_gruneisen_parameter_of_modes_from_50_cm-1": 0.99, "modes": [{"frequency_cm-1": 108, "symmetry": "Au", "allowed_in": "neither Raman nor infrared", "gruneisen_parameter": 1.2, "slope_cm-1_per_GPa": 0.5, "kinetic_energy_and_motion": "Nb 95%"}, {"frequency_cm-1": 109, "symmetry": "Ag", "allowed_in": "Raman", "gruneisen_parameter": 1.4, "slope_cm-1_per_GPa": 0.7, "kinetic_energy_and_motion": "Nb 97%"}, {"frequency_cm-1": 122, "symmetry": "B3u", "allowed_in": "infrared", "gruneisen_parameter": 1.5, "slope_cm-1_per_GPa": 0.8, "kinetic_energy_and_motion": "Nb 96%"}, {"frequency_cm-1": 126, "symmetry": "B3g", "allowed_in": "Raman", "gruneisen_parameter": 1.0, "slope_cm-1_per_GPa": 0.5, "kinetic_energy_and_motion": "Nb 96%"}, {"frequency_cm-1": 165, "symmetry": "B1g", "allowed_in": "Raman", "gruneisen_parameter": 1.5, "slope_cm-1_per_GPa": 1.1, "kinetic_energy_and_motion": "Nb 100%"}, {"frequency_cm-1": 180, "symmetry": "B1g", "allowed_in": "Raman", "gruneisen_parameter": 1.21, "slope_cm-1_per_GPa": 0.9, "kinetic_energy_and_motion": "Nb 97%"}, {"frequency_cm-1": 180, "symmetry": "B3g", "allowed_in": "Raman", "gruneisen_parameter": 1.51, "slope_cm-1_per_GPa": 1.1, "kinetic_energy_and_motion": "Nb 100%"}, {"frequency_cm-1": 183, "symmetry": "Au", "allowed_in": "neither Raman nor infrared", "gruneisen_parameter": 1.26, "slope_cm-1_per_GPa": 1.0, "kinetic_energy_and_motion": "Nb 99%"}, {"frequency_cm-1": 185, "symmetry": "B2u", "allowed_in": "infrared", "gruneisen_parameter": 1.35, "slope_cm-1_per_GPa": 1.1, "kinetic_energy_and_motion": "Nb 100%"}, {"frequency_cm-1": 185, "symmetry": "B1u", "allowed_in": "infrared", "gruneisen_parameter": 2.09, "slope_cm-1_per_GPa": 1.6, "kinetic_energy_and_motion": "Nb 99%"}, {"frequency_cm-1": 193, "symmetry": "B2g", "allowed_in": "Raman", "gruneisen_parameter": 1.76, "slope_cm-1_per_GPa": 1.4, "kinetic_energy_and_motion": "Nb 99%"}, {"frequency_cm-1": 196, "symmetry": "Ag", "allowed_in": "Raman", "gruneisen_parameter": 1.75, "slope_cm-1_per_GPa": 1.4, "kinetic_energy_and_motion": "Nb 99%"}, {"frequency_cm-1": 196, "symmetry": "B1u", "allowed_in": "infrared", "gruneisen_parameter": 1.58, "slope_cm-1_per_GPa": 1.3, "kinetic_energy_and_motion": "Nb 99%"}, {"frequency_cm-1": 204, "symmetry": "B2g", "allowed_in": "Raman", "gruneisen_parameter": 1.68, "slope_cm-1_per_GPa": 1.4, "kinetic_energy_and_motion": "Nb 97%"}, {"frequency_cm-1": 231, "symmetry": "B2g", "allowed_in": "Raman", "gruneisen_parameter": 0.99, "slope_cm-1_per_GPa": 1.0, "kinetic_energy_and_motion": "Nb 97%"}, {"frequency_cm-1": 233, "symmetry": "B3u", "allowed_in": "infrared", "gruneisen_parameter": 1.84, "slope_cm-1_per_GPa": 1.8, "kinetic_energy_and_motion": "Nb 99%"}, {"frequency_cm-1": 244, "symmetry": "Ag", "allowed_in": "Raman", "gruneisen_parameter": 1.34, "slope_cm-1_per_GPa": 1.4, "kinetic_energy_and_motion": "Nb 98%"}, {"frequency_cm-1": 251, "symmetry": "B1u", "allowed_in": "infrared", "gruneisen_parameter": 1.24, "slope_cm-1_per_GPa": 1.3, "kinetic_energy_and_motion": "Nb 97%"}, {"frequency_cm-1": 271, "symmetry": "Ag", "allowed_in": "Raman", "gruneisen_parameter": 1.32, "slope_cm-1_per_GPa": 1.5, "kinetic_energy_and_motion": "Nb 98%"}, {"frequency_cm-1": 290, "symmetry": "B2g", "allowed_in": "Raman", "gruneisen_parameter": 1.56, "slope_cm-1_per_GPa": 1.9, "kinetic_energy_and_motion": "Nb 100%"}, {"frequency_cm-1": 300, "symmetry": "B3u", "allowed_in": "infrared", "gruneisen_parameter": 1.43, "slope_cm-1_per_GPa": 1.8, "kinetic_energy_and_motion": "Nb 100%"}, {"frequency_cm-1": 559, "symmetry": "Ag", "allowed_in": "Raman", "gruneisen_parameter": 1.46, "slope_cm-1_per_GPa": 3.5, "kinetic_energy_and_motion": "C 94%; stretches Nb–C"}, {"frequency_cm-1": 562, "symmetry": "B1u", "allowed_in": "infrared", "gruneisen_parameter": 1.55, "slope_cm-1_per_GPa": 3.7, "kinetic_energy_and_motion": "C 93%; stretches Nb–C"}, {"frequency_cm-1": 566, "symmetry": "B2g", "allowed_in": "Raman", "gruneisen_parameter": 1.51, "slope_cm-1_per_GPa": 3.6, "kinetic_energy_and_motion": "C 97%; stretches Nb–C"}, {"frequency_cm-1": 586, "symmetry": "B3u", "allowed_in": "infrared", "gruneisen_parameter": 1.4, "slope_cm-1_per_GPa": 3.5, "kinetic_energy_and_motion": "C 96%; stretches Nb–C"}, {"frequency_cm-1": 592, "symmetry": "B1u", "allowed_in": "infrared", "gruneisen_parameter": 1.38, "slope_cm-1_per_GPa": 3.5, "kinetic_energy_and_motion": "C 96%; stretches Nb–C"}, {"frequency_cm-1": 601, "symmetry": "B3u", "allowed_in": "infrared", "gruneisen_parameter": 1.37, "slope_cm-1_per_GPa": 3.5, "kinetic_energy_and_motion": "C 92%; stretches Nb–C"}, {"frequency_cm-1": 604, "symmetry": "B2g", "allowed_in": "Raman", "gruneisen_parameter": 1.32, "slope_cm-1_per_GPa": 3.4, "kinetic_energy_and_motion": "C 95%; stretches Nb–C"}, {"frequency_cm-1": 618, "symmetry": "Ag", "allowed_in": "Raman", "gruneisen_parameter": 1.33, "slope_cm-1_per_GPa": 3.5, "kinetic_energy_and_motion": "C 98%; stretches Nb–C"}, {"frequency_cm-1": 636, "symmetry": "B1g", "allowed_in": "Raman", "gruneisen_parameter": 1.14, "slope_cm-1_per_GPa": 3.1, "kinetic_energy_and_motion": "C 97%; stretches Nb–C"}, {"frequency_cm-1": 636, "symmetry": "Au", "allowed_in": "neither Raman nor infrared", "gruneisen_parameter": 1.17, "slope_cm-1_per_GPa": 3.1, "kinetic_energy_and_motion": "C 95%; stretches Nb–C"}, {"frequency_cm-1": 647, "symmetry": "B2u", "allowed_in": "infrared", "gruneisen_parameter": 1.18, "slope_cm-1_per_GPa": 3.2, "kinetic_energy_and_motion": "C 94%; stretches Nb–C"}, {"frequency_cm-1": 655, "symmetry": "B3g", "allowed_in": "Raman", "gruneisen_parameter": 1.19, "slope_cm-1_per_GPa": 3.3, "kinetic_energy_and_motion": "C 96%; stretches Nb–C"}], "bulk_modulus_GPa": 237, "percent_change_of_axes_for_1_percent_of_volume": {"a": 0.32, "b": 0.34, "c": 0.34}}, "structure": {"cell": {"a": 10.973, "b": 3.093, "c": 4.976}, "sites": [["Nb", "4c", 0.0461, 0.25, 0.246], ["Nb", "4c", 0.2033, 0.25, 0.7348], ["C", "4c", 0.3757, 0.25, 0.4902]], "relaxed_in": "r²SCAN", "starting_structure": "a calculated one from the Materials Project"}, "ground_state": {"method": "r²SCAN", "program": "dft", "energy_above_hull_meV_per_atom": 0, "magnetic_order": "none"}, "notes_on_the_results": {"notes": ["If it's really a metal, free electrons largely hide the infrared lines.", "A separate calculation of its harmonic spectrum, by frozen waves, found no imaginary mode at its own wavevectors."]}, "run_times": {"this_property": ["r²SCAN relaxation in a fixed cell, 6 runs (12 atoms, 480 k-points): from 12 s (2 steps) to 30 s (4 steps) on 16 vCPUs (AMD EPYC), summing to 2.2 min.", "r²SCAN DFPT Γ-point phonons with their ground state, 3 runs (12 atoms, 480 k-points): 9.5 to 11 min each on 16 vCPUs (AMD EPYC), summing to 31 min.", "Together these used 8.8 vCPU-hours."]}}